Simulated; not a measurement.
{"formula": "MgAl5S8", "space_group": "F-43m", "property": "electric field gradients and quadrupole couplings", "method": {"name": "r²SCAN", "program": "dft", "known_error": "In our tests on 74 crystals, 83 quadrupole couplings of various elements lay typically 10% from the measured ones, and within 25% four times in five, though small ones can be far off."}, "notes": ["The gradients are for atoms at rest. Vzz is the tensor's principal value of largest size. A coupling is the size of eQVzz/h, for the isotope's tabulated quadrupole moment Q (Stone, IAEA, INDC(NDS)-0833, 2021). A site's number counts its element's sites in the structure's order."], "caution": "Some of these results are doubtful; see the notes after them.", "values": {"sites": {"Mg": {"Vzz_1e21_V_per_m2": 0.0}, "Al1": {"Vzz_1e21_V_per_m2": 0.0}, "Al2": {"Vzz_1e21_V_per_m2": -0.23, "asymmetry": 0.0, "Vzz_axis": "along ⟨111⟩", "isotope": "27Al", "quadrupole_coupling_size_MHz": 0.813, "highest_NQR_line_MHz": 0.244}, "S1": {"Vzz_1e21_V_per_m2": 5.53, "asymmetry": 0.0, "isotope": "33S", "quadrupole_coupling_size_MHz": 9.28, "highest_NQR_line_MHz": 4.64}, "S2": {"Vzz_1e21_V_per_m2": -1.56, "asymmetry": 0.0, "isotope": "33S", "quadrupole_coupling_size_MHz": 2.62, "highest_NQR_line_MHz": 1.31}}}, "structure": {"cell": {"a": 10.106}, "sites": [["Mg", "4a", 0, 0, 0], ["Al", "4c", 0.25, 0.25, 0.25], ["Al", "16e", 0.6279, 0.6279, 0.6279], ["S", "16e", 0.3827, 0.3827, 0.3827], ["S", "16e", 0.8642, 0.8642, 0.8642]], "relaxed_in": "r²SCAN", "starting_structure": "a calculated one from the Alexandria database"}, "ground_state": {"method": "r²SCAN", "program": "dft", "energy_above_hull_meV_per_atom": 76, "magnetic_order": "none"}, "notes_on_the_results": {"notes": ["By Löwdin's projections, Al2's p orbital along the axis of Vzz holds 0.55 electrons, and the two across it 0.56 each on average. These counts move charge from anions to cations, so they compare only between sites with like neighbours, and to about 0.03 electron. In our tests an imbalance of under 0.2 electron followed the gradient poorly.", "At S1 and S2, a coarser mesh of k-points may change the gradient by up to a quarter, or by 0.04 × 10²¹ V/m² where it is small.", "The remaining notes are on the crystal's structure and ground state.", "The ground state's Fermi level lies about 0.8 eV above a gap of about 2.7 eV, with 1 electron between them for every 14 atoms."]}, "run_times": {"this_property": ["r²SCAN single point with electric field gradients, 2 runs (14 atoms): 10 s (7×7×7 k-mesh) and 15 s (9×9×9 k-mesh) on 4 vCPUs (AMD EPYC).", "r²SCAN single point (14 atoms, 7×7×7 k-mesh): 14 s on 4 vCPUs (AMD EPYC).", "Together these used 2.6 vCPU-minutes."]}}